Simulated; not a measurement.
{"formula": "Ca2CuSi", "space_group": "Amm2", "property": "relaxed structure and formation energy", "method": {"name": "r²SCAN", "program": "dft", "known_error": "On alloys and other crystals with few anions or none in our tests, it missed measured formation enthalpies by 0.05 eV per atom and volumes by 1.5% on average. Its competing phases and elements may have used any of our builds. Put on one zero, their energies agreed within 0.13 meV per atom in nine of ten, but about one magnetic run in fifty ended in another state."}, "notes": ["A learned potential took the relaxation's first steps, and DFT finished it. No distortion of lower symmetry was looked for, except any that an order of spins or orbitals brings, so the crystal may be unstable against one.", "The hull is built from a list of measured and predicted phases of these elements, in the same method. Most of those were relaxed by a learned potential and then loosely by DFT, which in a few left the potential's cell as it was.", "In our tests the cohesive energies of 22 transition metals missed by 0.4 eV per atom on average, and a compound carries its elements' errors in proportion.", "The states at the Fermi level are averaged over about 0.1 eV.", "A label such as Ca1 counts that element's sites, in the structure's order.", "The formation energy is relative to fcc Ca, fcc Cu and diamond Si."], "caution": "Some of these results are doubtful; see the notes after them.", "structure": {"cell": {"a": 4.27, "b": 4.569, "c": 9.896}, "sites": [["Ca", "2a", 0, 0, 0], ["Ca", "2b", 0.5, 0, 0.2899], ["Cu", "2a", 0, 0, 0.6892], ["Si", "2b", 0.5, 0, 0.5979]], "relaxed_in": "r²SCAN", "before_relaxation": {"source": "a calculated one from the Alexandria database", "space_group": "Amm2", "cell": {"a": 4.284, "b": 4.545, "c": 10.044}, "sites": [["Ca", "2a", 0, 0, 0], ["Ca", "2b", 0.5, 0, 0.2883], ["Cu", "2a", 0, 0, 0.6904], ["Si", "2b", 0.5, 0, 0.5946]]}}, "values": {"formation_energy_eV_per_atom": -0.362, "energy_above_hull_meV_per_atom": 61, "cohesive_energy_eV_per_atom": 3.54, "band_gap_eV": 0.0, "states_at_fermi_level_per_eV_per_atom": 0.47, "unenhanced_sommerfeld_coefficient_mJ_per_K2_per_mol_of_atoms": 1.11, "density_g_per_cm3": 2.96, "volume_Å3_per_atom": 24.13, "magnetic_order": "none", "dimensions_of_bonding": 3, "is_polar": true, "nearest_neighbours_Å": {"Cu–Si": 2.32, "Ca–Cu": 2.95, "Ca–Si": 2.97}, "neighbours": {"Ca1": "3 Cu (2 at 2.95 and 1 at 3.08 Å), 4 Si at 3.27 Å and 6 Ca (2 at 3.58 and 4 at 3.76 Å)", "Ca2": "3 Si (2 at 2.97 and 1 at 3.05 Å), 4 Cu at 3.28 Å and 6 Ca (2 at 3.58 and 4 at 3.76 Å)", "Cu": "2 Si at 2.32 Å (134° apart) and 7 Ca (2 at 2.95, 1 at 3.08 and 4 at 3.28 Å)", "Si": "2 Cu at 2.32 Å (134° apart) and 7 Ca (2 at 2.97, 1 at 3.05 and 4 at 3.27 Å)"}, "lowest_mixture_of_other_formulas": [{"formula": "Ca2Si", "space_group": "Pnma", "share_of_atoms": 0.536, "formation_energy_eV_per_atom": -0.544, "structure_is_from": "the Materials Project"}, {"formula": "Ca3Cu2Si2", "space_group": "Pbcm", "share_of_atoms": 0.25, "formation_energy_eV_per_atom": -0.43, "structure_is_by_analogy": true}, {"formula": "CaCu5", "space_group": "P6/mmm", "share_of_atoms": 0.214, "formation_energy_eV_per_atom": -0.115, "structure_is_from": "the Materials Project"}], "energy_above_that_mixture_meV_per_atom": 61}, "notes_on_the_results": {"notes": ["Another structure of this formula, one from Alexandria in space group R3m, lies 27 meV per atom below the crystal. That structure has a formation energy of −0.389 eV per atom and 27.3 Å³ per atom, and is listed with 4 atoms in its primitive cell. On its own mesh of k-points, that structure's gap is zero in r²SCAN.", "No lower state came from starting with parallel or opposed spins."]}, "run_times": {"relaxation_and_ground_state": ["The learned potential PET-MAD, first guess at the structure, which DFT may not use (4 atoms): 7 s on 4 vCPUs (AMD EPYC).", "r²SCAN single point, 9 runs: from 7 s (4 atoms, 320 k-points, light settings) to 37 s (8 atoms, 160 k-points, spin-polarised, light settings) on 4 vCPUs (Intel Xeon), summing to 2.5 min.", "r²SCAN single point, 2 runs (8 atoms, 192 k-points, spin-polarised, light settings): 12 to 25 s each on 16 vCPUs (Intel Xeon).", "r²SCAN relaxation (4 atoms, 420 k-points, 6 steps): 20 s on 4 vCPUs (Intel Xeon).", "r²SCAN relaxation (4 atoms, 2,200 k-points, 5 steps): 27 s on 16 vCPUs (Intel Xeon).", "r²SCAN single point with band energies (4 atoms, 504 k-points, bands at 370 k-points): 16 s on 4 vCPUs (Intel Xeon).", "Together these used 30 vCPU-minutes."]}}